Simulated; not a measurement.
{"formula": "MgNbFeIr", "space_group": "F-43m", "property": "plasma frequency and Fermi velocity", "method": {"name": "r²SCAN", "program": "The DFT code and BoltzTraP2 26.3.1", "known_error": "In our tests on 28 metals, its plasma frequencies missed the measured ones by 13% in the median and were mostly too high, most of all in the magnets Fe and FeSn, at 1.7 and 2.6 times the measured."}, "notes": ["BoltzTraP2 interpolated the bands from 1848 irreducible k-points. The sums over the Fermi surface are at 300 K, without spin–orbit coupling, averaged over magnetic domains. The plasma frequency is Drude's, unscreened. All electrons are taken to have one mean free path λ, which isn't calculated. Correlations that make electrons heavier are left out.", "These are the figures of the magnetic order that is given, and can change much with that order.", "The remaining notes are on the crystal's structure and ground state.", "r²SCAN puts the magnetic metals Cr, Fe and Co too low in energy beside many of their compounds, so one that has been made can seem unstable, most of all where that element is among its competing phases.", "r²SCAN can give a metal moments that are too large, or that the real one lacks, and can choose the wrong order."], "caution": "The crystal's structure or ground state is in some doubt; see the notes after the results.", "values": {"plasma_frequency_eV": 2.36, "rms_fermi_velocity_1e5_m_per_s": 2.67, "resistivity_times_mean_free_path_1e-16_ohm_m2": 27.0}, "structure": {"cell": {"a": 6.234}, "sites": [["Mg", "4a", 0, 0, 0], ["Nb", "4b", 0.5, 0.5, 0.5], ["Fe", "4c", 0.25, 0.25, 0.25], ["Ir", "4d", 0.75, 0.75, 0.75]], "relaxed_in": "r²SCAN", "starting_structure": "a calculated one from the Alexandria database"}, "ground_state": {"method": "r²SCAN", "program": "dft", "energy_above_hull_meV_per_atom": 108, "magnetic_order": "antiferromagnetic"}, "notes_on_the_results": {"notes": ["On their own k-mesh, these sums have 0.45 states per eV and atom at the Fermi level.", "The remaining notes are on the crystal's structure and ground state.", "In its magnetic order, a distortion strains the crystal by up to 0.7% and shifts atoms by up to 0.01 Å, which is averaged out in the structure that is given.", "The search for the ground state has two passes, and its times and messages cover both. That descent is used where it ends clearly lower. The competing phases had no such descent, so a magnetic one may have a lower state too, which would raise the crystal against it.", "The filling of the orbitals can lower the symmetry, and so split sites and k-points that would be equivalent. The space group, polarity and names of k-points here are those of the structure with any slight distortion averaged out. To within 0.01 Å, the relaxed atoms themselves have the space group Imm2."]}, "run_times": {"this_property": ["r²SCAN single point with band energies, 9 runs (8 atoms, 756 k-points, spin-polarised): from 90 s to 4.6 min (both of those: bands at 320 k-points) on 4 vCPUs (Intel Xeon), summing to 25 min.", "BoltzTraP2, band interpolation and Boltzmann transport, 4 runs (8 atoms): from 7 s (16 bands, 123 irreducible k-points) to 24 s (16 bands, 1,848 irreducible k-points) on 4 vCPUs, summing to 49 s.", "Together these used 1.7 vCPU-hours."]}}